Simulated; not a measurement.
{"material": "amorphous SiO₂/largely crystalline HfO₂ with an oxide layer of Ba", "family": "dipole layers between amorphous silica and largely crystalline hafnia", "design": {"dopant": "Ba", "codopant": null, "share": 50}, "added_cations_1e14_per_cm2": {"Ba": 7.26}, "method": "Learned potentials made this structure. NEP89 quenched the two films, and PET-MAD relaxed them, and then, with every mass set to 25 u, melted the middle of the stack at 5000 K, held it at 3200 K for 4.5 ps, cooled it to 1400 K in 9 ps and then to 100 K, and relaxed it. r²SCAN at 500 eV (PAW, Γ point, dipole correction) then relaxed it for up to 12 steps, towards 0.12 eV/Å. Atoms tagged 0 stayed where the potentials put them, and those tagged 2 moved as one body. The undoped stacks' and crystalline oxides' values were calculated beforehand in the DFT code, with the same PAW files. A threshold shift is the vacuum step of a blank, which is the same stack with a layer of HfO₂, less this stack's.", "check_against_measurements": "This method missed its check: for six elements, differences between mean shifts were 0.32 V off, where 0.25 was allowed and predicting no change gives 0.44. That supports a large change's direction, and not its size. The other quantities are unchecked. No measured shift was compared for Ba.", "limits": "There is no silicon channel, gate metal or fixed charge, and the layer was put at the interface by hand. The potentials have no explicit long-range electrostatics. PET-MAD's energies favour large dipoles more than r²SCAN's do, so it probably exaggerates differences between layers. The slab's free faces can set its gap. The melt's height is fixed by an assumed volume for each oxide, which the added thickness mostly repeats.", "note": "This is one small glass. Its step scatters from glass to glass by 0.6 to 1.2 V, depending on the layer, so only the mean of many is a prediction. A state's shares are as the DFT code divides it among the atoms, and another division would give other shares.", "zero_of_the_shifts": "The blank only adds HfO₂ to HfO₂, which should shift nothing, yet its vacuum step lies 0.26 ± 0.05 V from that of the stack with no layer, for an unknown cause. So the zero of these shifts is unsure by about that much, and those from the blank were mostly more negative than the measured ones.", "threshold_shift_of_all_cells_V": {"mean": -1.329, "standard_error": 0.079, "cells": 126, "mean_from_the_stack_with_no_layer": -1.066}, "r2SCAN": {"vacuum_step_hafnia_less_silica_eV": -0.422, "slab_gap_eV": 3.965, "highest_filled_state_shares": {"O": 0.95, "Si": 0.0, "Hf": 0.04, "Ba": 0.0}, "lowest_empty_state_shares": {"O": 0.57, "Si": 0.08, "Hf": 0.04, "Ba": 0.31}, "threshold_shift_V": -1.28, "largest_force_left_eV_per_angstrom": 0.108, "dopants": {"Ba": {"effective_coordination_number": 5.13, "oxygen_bond_angstrom": 2.696, "share_of_its_oxygens_on_Si": 0.39, "share_of_its_oxygens_on_Hf": 0.74}}, "Si_O_Si_bridges": 43, "oxygens_on_one_Si": 10, "O_O_bonds": 0}, "structure_from_the_learned_potentials": {"cell_angstrom": [10.5, 10.5, 30.0], "elements": "O O O O O Si Si Si Si O Si Si O O O O O O O O Si Si O O Si Si O O O O Si O O Si Si O O Si O O Si Si Si Si O Si O O O O O O Si Si O O O Si O O O O O Si O O O O O Si O O Hf O Hf Hf Hf Hf O O O O O O O O O O O Hf O O O O O O O O O O O O O O Hf Hf Hf O O O O O Hf Hf Hf O O O O O Hf Hf Hf Hf Hf Hf O Hf O Hf Hf O O O O O Hf Hf O O Hf O O O O O O Ba O O O O Ba O Ba Ba Ba Ba Ba Ba", "tags": "0110100111100100111001010110001111000011111110111000011100000000001110012211112111212112212221211212122112122121212112121221222211221111212221121111111111111111", "positions_angstrom": [[1.5, 6.109, 8.771], [8.22, 1.676, 12.096], [8.047, 9.633, 12.262], [9.453, 1.032, 5.444], [0.614, 5.868, 12.317], [4.208, 8.184, 6.45], [9.647, 2.476, 6.239], [9.643, 5.613, 11.638], [1.551, 8.726, 17.278], [4.098, 9.338, 11.263], [7.301, 3.902, 9.634], [3.072, 6.487, 8.638], [7.533, 4.379, 8.141], [9.342, 4.124, 12.275], [8.498, 3.562, 5.826], [2.8, 2.696, 7.764], [2.216, 1.679, 10.029], [2.532, 0.741, 12.417], [5.91, 7.358, 11.583], [9.347, 2.106, 7.802], [7.524, 4.675, 6.554], [9.3, 2.722, 11.498], [7.769, 8.031, 7.883], [0.237, 1.97, 11.67], [6.704, 9.218, 7.913], [0.134, 6.916, 9.155], [8.423, 6.522, 12.2], [3.265, 4.152, 5.679], [8.193, 6.123, 6.17], [9.105, 8.671, 5.643], [1.866, 2.061, 11.566], [2.221, 3.541, 12.146], [9.13, 0.374, 9.968], [4.122, 0.267, 12.14], [9.963, 10.041, 5.956], [0.976, 9.902, 5.436], [5.645, 8.907, 6.728], [2.952, 1.328, 8.628], [4.616, 1.613, 11.36], [1.053, 4.279, 14.454], [6.831, 6.027, 12.023], [4.967, 8.102, 10.472], [8.043, 0.301, 11.189], [1.763, 4.861, 13.139], [9.753, 5.788, 10.024], [2.338, 2.895, 6.207], [2.914, 1.785, 15.692], [3.772, 7.009, 10.081], [6.875, 5.038, 10.696], [3.351, 7.867, 7.803], [0.69, 3.065, 6.075], [9.98, 10.101, 7.578], [4.397, 5.188, 6.318], [5.482, 1.434, 9.991], [5.812, 8.753, 9.266], [6.302, 5.374, 13.366], [5.934, 4.643, 6.114], [2.359, 10.478, 6.052], [3.961, 5.355, 7.886], [3.424, 9.337, 5.63], [2.252, 0.192, 7.684], [2.692, 1.472, 5.457], [4.458, 0.77, 8.892], [8.807, 7.499, 6.776], [10.143, 7.243, 7.64], [4.354, 6.725, 5.703], [0.407, 8.147, 10.107], [8.673, 3.136, 10.067], [6.08, 2.832, 9.534], [9.003, 0.622, 8.36], [7.481, 0.161, 7.93], [3.013, 9.331, 16.854], [3.921, 4.988, 24.135], [5.071, 3.237, 24.56], [7.912, 8.438, 20.432], [7.034, 10.009, 14.006], [5.67, 6.404, 18.634], [0.177, 10.164, 19.316], [10.321, 3.246, 24.564], [1.408, 6.621, 20.924], [0.979, 7.285, 16.775], [1.565, 8.5, 18.938], [2.629, 3.244, 24.51], [9.21, 3.293, 20.438], [5.392, 4.988, 22.746], [6.664, 4.679, 18.855], [1.489, 5.048, 18.835], [5.39, 8.49, 22.743], [10.318, 10.245, 24.558], [3.944, 0.758, 16.948], [7.876, 10.244, 24.509], [7.918, 8.493, 22.552], [5.392, 1.491, 22.741], [3.96, 3.464, 20.116], [2.626, 10.241, 24.506], [9.437, 8.472, 18.913], [9.692, 1.374, 18.89], [2.67, 1.496, 22.551], [5.555, 0.286, 15.996], [2.668, 8.495, 22.546], [9.227, 10.161, 20.725], [5.068, 10.24, 24.556], [5.066, 6.738, 24.558], [1.439, 3.332, 20.883], [5.618, 2.806, 19.078], [1.256, 10.246, 23.033], [2.681, 1.785, 20.28], [7.919, 4.992, 22.554], [10.317, 6.742, 24.56], [7.206, 8.445, 15.034], [7.874, 6.746, 24.509], [9.416, 5.261, 18.72], [6.51, 3.24, 23.034], [8.185, 1.45, 20.454], [1.26, 3.246, 23.035], [4.033, 6.392, 19.716], [6.682, 6.674, 20.866], [7.921, 1.496, 22.553], [6.69, 10.12, 20.933], [7.878, 3.244, 24.51], [2.704, 5.085, 20.453], [3.919, 8.489, 24.132], [9.169, 8.493, 24.137], [8.079, 4.993, 20.411], [6.506, 6.74, 23.034], [9.172, 4.992, 24.138], [2.625, 6.745, 24.502], [3.924, 1.49, 24.134], [9.212, 6.738, 20.742], [0.092, 3.333, 18.863], [6.507, 10.241, 23.034], [0.141, 8.495, 22.747], [6.725, 3.136, 20.918], [10.39, 3.472, 16.911], [1.733, 2.048, 18.579], [2.915, 5.929, 13.425], [9.173, 1.495, 24.138], [0.173, 6.798, 19.324], [0.142, 1.499, 22.747], [2.67, 4.99, 22.549], [1.255, 6.744, 23.03], [6.599, 8.176, 18.758], [7.034, 1.464, 18.83], [0.14, 4.994, 22.745], [4.899, 6.07, 16.894], [8.06, 0.871, 14.9], [4.933, 2.801, 17.204], [2.77, 4.323, 16.618], [1.608, 0.054, 20.728], [6.605, 0.39, 10.457], [4.208, 0.975, 19.127], [0.468, 9.976, 17.167], [5.974, 2.683, 14.852], [5.09, 10.49, 13.372], [4.865, 7.217, 14.728], [7.774, 10.006, 17.225], [3.999, 8.964, 20.329], [0.364, 1.578, 15.403], [1.672, 8.251, 12.039], [9.716, 5.636, 15.864]]}, "structure_after_r2SCAN": {"cell_angstrom": [10.5, 10.5, 30.0], "elements": "O O O O O Si Si Si Si O Si Si O O O O O O O O Si Si O O Si Si O O O O Si O O Si Si O O Si O O Si Si Si Si O Si O O O O O O Si Si O O O Si O O O O O Si O O O O O Si O O Hf O Hf Hf Hf Hf O O O O O O O O O O O Hf O O O O O O O O O O O O O O Hf Hf Hf O O O O O Hf Hf Hf O O O O O Hf Hf Hf Hf Hf Hf O Hf O Hf Hf O O O O O Hf Hf O O Hf O O O O O O Ba O O O O Ba O Ba Ba Ba Ba Ba Ba", "tags": "0110100111100100111001010110001111000011111110111000011100000000001110012211112111212112212221211212122112122121212112121221222211221111212221121111111111111111", "positions_angstrom": [[1.5, 6.109, 8.771], [8.198, 1.668, 12.119], [7.964, 9.612, 12.216], [9.453, 1.032, 5.444], [0.601, 5.803, 12.257], [4.208, 8.184, 6.45], [9.647, 2.476, 6.239], [9.616, 5.608, 11.595], [1.705, 8.288, 16.91], [4.071, 9.353, 11.213], [7.26, 3.919, 9.63], [3.072, 6.487, 8.638], [7.533, 4.379, 8.141], [9.272, 4.134, 12.263], [8.498, 3.562, 5.826], [2.8, 2.696, 7.764], [2.138, 1.617, 9.979], [2.481, 0.735, 12.371], [5.879, 7.369, 11.603], [9.347, 2.106, 7.802], [7.524, 4.675, 6.554], [9.253, 2.721, 11.5], [7.769, 8.031, 7.883], [0.2, 1.989, 11.66], [6.704, 9.218, 7.913], [0.128, 6.905, 9.161], [8.416, 6.539, 12.148], [3.265, 4.152, 5.679], [8.193, 6.123, 6.17], [9.105, 8.671, 5.643], [1.824, 2.039, 11.503], [2.246, 3.541, 11.938], [9.108, 0.386, 9.968], [4.079, 0.288, 12.091], [9.963, 10.041, 5.956], [0.976, 9.902, 5.436], [5.645, 8.907, 6.728], [2.952, 1.328, 8.628], [4.546, 1.649, 11.317], [1.146, 4.096, 14.267], [6.828, 6.04, 11.997], [4.963, 8.116, 10.469], [8.009, 0.302, 11.187], [1.799, 4.791, 12.984], [9.734, 5.752, 9.979], [2.338, 2.895, 6.207], [2.982, 1.457, 15.476], [3.783, 7.006, 10.069], [6.853, 5.097, 10.64], [3.351, 7.867, 7.803], [0.69, 3.065, 6.075], [9.98, 10.101, 7.578], [4.397, 5.188, 6.318], [5.454, 1.479, 9.982], [5.824, 8.761, 9.271], [6.328, 5.308, 13.309], [5.934, 4.643, 6.114], [2.359, 10.478, 6.052], [3.961, 5.355, 7.886], [3.424, 9.337, 5.63], [2.252, 0.192, 7.684], [2.692, 1.472, 5.457], [4.458, 0.77, 8.892], [8.807, 7.499, 6.776], [10.143, 7.243, 7.64], [4.354, 6.725, 5.703], [0.398, 8.104, 10.147], [8.604, 3.118, 10.075], [6.006, 2.892, 9.515], [9.003, 0.622, 8.36], [7.481, 0.161, 7.93], [3.158, 8.972, 16.549], [4.056, 4.48, 23.875], [5.206, 2.729, 24.3], [8.049, 7.95, 20.178], [6.961, 9.909, 14.01], [5.84, 5.896, 18.39], [0.333, 9.683, 19.009], [10.456, 2.738, 24.304], [1.59, 6.143, 20.672], [1.277, 6.91, 16.179], [1.689, 7.968, 18.554], [2.764, 2.736, 24.251], [9.344, 2.795, 20.17], [5.526, 4.48, 22.486], [6.803, 4.164, 18.611], [1.609, 4.565, 18.578], [5.525, 7.982, 22.484], [10.452, 9.737, 24.299], [4.039, 0.442, 16.71], [8.011, 9.736, 24.25], [8.053, 7.985, 22.292], [5.527, 0.983, 22.481], [4.083, 2.945, 19.961], [2.761, 9.733, 24.247], [9.588, 7.952, 18.65], [9.797, 0.88, 18.601], [2.805, 0.988, 22.292], [5.657, -0.068, 15.774], [2.803, 7.987, 22.287], [9.371, 9.664, 20.419], [5.203, 9.732, 24.297], [5.201, 6.23, 24.299], [1.554, 2.834, 20.61], [5.723, 2.317, 18.899], [1.391, 9.738, 22.774], [2.794, 1.274, 20.051], [8.054, 4.484, 22.294], [10.452, 6.234, 24.3], [7.244, 8.251, 14.861], [8.009, 6.238, 24.25], [9.54, 4.801, 18.498], [6.645, 2.732, 22.774], [8.323, 0.957, 20.194], [1.395, 2.738, 22.776], [4.161, 5.852, 19.398], [6.818, 6.16, 20.583], [8.056, 0.988, 22.293], [6.831, 9.607, 20.665], [8.013, 2.736, 24.251], [2.836, 4.572, 20.199], [4.054, 7.981, 23.872], [9.304, 7.985, 23.878], [8.212, 4.495, 20.169], [6.641, 6.232, 22.775], [9.307, 4.484, 23.878], [2.76, 6.237, 24.243], [4.059, 0.982, 23.875], [9.36, 6.248, 20.55], [0.22, 2.835, 18.606], [6.642, 9.733, 22.774], [0.276, 7.987, 22.488], [6.867, 2.647, 20.672], [10.509, 3.056, 16.669], [1.823, 1.478, 18.345], [2.939, 5.871, 13.252], [9.308, 0.987, 23.879], [0.289, 6.304, 19.145], [0.277, 0.991, 22.488], [2.805, 4.482, 22.29], [1.39, 6.236, 22.771], [6.743, 7.676, 18.496], [7.137, 0.987, 18.604], [0.275, 4.486, 22.486], [5.146, 5.578, 16.61], [8.126, 0.704, 14.847], [4.997, 2.409, 17.035], [2.873, 4.019, 16.333], [1.74, -0.488, 20.451], [6.593, 0.465, 10.433], [4.329, 0.508, 18.9], [0.574, 9.5, 16.852], [6.171, 2.632, 14.797], [5.089, 10.53, 13.273], [4.86, 7.089, 14.702], [7.928, 9.58, 17.056], [4.11, 8.445, 20.051], [0.432, 1.178, 15.163], [1.764, 8.122, 12.074], [9.828, 5.288, 15.649]]}, "run_times": ["melt and quench of 2 cells with the learned potential PET-MAD, 64 runs (160 atoms): 2,282 to 7,462 s each on 4 vCPUs (AMD EPYC, Intel Xeon).", "r²SCAN relaxation, 126 runs (160 atoms): 100 to 864 s each on 16 vCPUs (AMD EPYC, Intel Xeon).", "HSE06 single point, 4 runs (160 atoms): 441 to 710 s each on 16 vCPUs (AMD EPYC, Intel Xeon)."]}